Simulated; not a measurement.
{"formula": "CoFeSe4", "space_group": "P2_1/c", "property": "magnetocrystalline anisotropy and orbital moments", "method": {"name": "r²SCAN with spin–orbit coupling, in the projected form, by second variation, summed by tetrahedra, without the spins' canting", "program": "dft", "known_error": "On 20 ferromagnetic metals in our tests, given their measured structures and orders, it had the measured easy direction for 16 and the anisotropy constant within a factor of two for 10, but another order can reverse its sign. r²SCAN has no unique form for spins that can tilt. On 60 random magnets with small cells, in the DFT code but with smearing, older PAW data and coarser k-meshes, the spin–orbit part in its multicollinear form, which we trust less, differed from the projected form's by a median of 21%, and had the other sign for 6."}, "notes": ["The anisotropy is for 0 K, and includes the dipolar energy. We haven't tested the orbital moments against measurements.", "An element's sites are numbered as they come in the structure.", "The remaining notes are on the crystal's structure and ground state.", "Without a U, r²SCAN can turn an insulating sulfide or selenide with moments into a metal, as r²SCAN did GaV₄S₈ in our tests, though most such metals had no gap in HSE06 either.", "r²SCAN can give a metal moments that are too large, or that the real one lacks, and can choose the wrong order."], "values": {"anisotropy_constant_MJ_per_m3": 0.1, "anisotropy_energy_meV_per_magnetic_atom": 0.064, "easy_axis": "[1 0 0.81]", "hard_axis": "[−0.81 0 1]", "direction_is_clear_of_the_k_point_error": true, "spin_magnetisation_T": 0.12, "orbital_moments_μB": {"spins along [1 0 0.81]": {"Co": 0.058, "Fe": 0.016, "Se1": 0.005}, "spins along b": {"Co": 0.052, "Fe": 0.02, "Se1": 0.003}}}, "structure": {"cell": {"a": 5.818, "b": 5.845, "c": 5.837, "beta": 90.02}, "sites": [["Co", "2a", 0, 0, 0], ["Fe", "2d", 0.5, 0, 0.5], ["Se", "4e", 0.1251, 0.118, 0.3835], ["Se", "4e", 0.3831, 0.624, 0.376]], "relaxed_in": "r²SCAN", "starting_structure": "a calculated one from the Alexandria database"}, "ground_state": {"method": "r²SCAN", "program": "dft", "energy_above_hull_meV_per_atom": 44, "magnetic_order": "ferromagnetic"}, "notes_on_the_results": {"notes": ["Spin–orbit coupling is added to the collinear state by second variation. In r²SCAN the spin moments within atomic spheres are Co 1.20, Fe −0.12 μB.", "The easiest direction is [1 0 0.81]. Spins along b cost 0.064 meV per magnetic atom more, and along [−0.81 0 1], the hardest, 0.147. The barrier between the first two is K = 0.103 MJ/m³, to within about 0.007 from the k-points and how they are summed.", "In meV per magnetic atom, the energy along b less that along [1 0 0.81] is made of +0.072 from spin–orbit coupling in second variation with smearing, −0.007 from removing the smearing and −0.002 from the dipolar fields between the atoms (without a sample's shape). Half the change in each element's spin–orbit energy is Co −0.027, Fe +0.038, Se +0.060. That splits what two elements cause together equally between them, and would add up to the first part if second order were exact.", "Orbital moments are means over a site's atoms, projected on orthogonalised (Löwdin) atomic orbitals, in second variation, and positive where parallel to the atom's spin.", "The anisotropy field 2|K|/M would be 2.21 T and the hardness 3.07, but no field, magnetic hardness or energy product is given as a value where μ₀M is under 0.2 T.", "The dipolar part is summed over the spin density of the run without spin–orbit coupling. It leaves out each atom's field on itself, taking an atom to be all the points that lie nearest to it.", "In its projected form, r²SCAN sees the spin density only along the direction that is being tested, so a tilt of the spins away from that direction has no exchange field. Symmetry lets the spins cant when they lie along some of these directions. The projected form leaves out the energy of that canting, which can exceed the whole anisotropy, and reverse its sign.", "The finest k-mesh has 1,792 points. The directions' energies are summed on it by tetrahedra, which have no smearing but converge more slowly with the k-mesh. The density, the spin and orbital moments and the elements' shares have a Gaussian smearing of 0.1 eV. The PAW data and the cutoff, of 561 eV, are the defaults of the DFT code."]}, "run_times": {"this_property": ["r²SCAN single point (12 atoms, 224 k-points, spin-polarised): 44 s on 8 vCPUs (Intel Xeon).", "NumPy and SciPy, dipolar sum over the spin density: 7 s on 8 vCPUs (Intel Xeon).", "r²SCAN single point with force-theorem magnetic anisotropy, continued from the converged state (12 atoms, 224 k-points, 1,792-point k-mesh for the non-self-consistent bands, spin-polarised): 5.8 min on 8 vCPUs (Intel Xeon).", "Together these used 53 vCPU-minutes."]}}